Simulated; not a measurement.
{"formula": "K4LaCe3S8", "space_group": "R-3m", "property": "magnetic ground state among collinear orders", "method": {"name": "r²SCAN+rVV10", "program": "dft", "known_error": "On compounds of Ce, Yb and the actinides in our tests, it told rightly whether a magnet has a net moment or is an antiferromagnet in 29 of 41, and gave moments to 30 of 43 that have no magnetic order. Its competing phases and elements may have used any of our builds. Put on one zero, their energies agreed within 0.13 meV per atom in nine of ten, but about one magnetic run in fifty ended in another state."}, "notes": ["The moments are spins alone, and a site's is that within a sphere whose radius is about 0.4 of its atom's shortest bond.", "r²SCAN leaves the 4f electron of trivalent Ce at the Fermi level, which can make an insulator a metal. A partly filled 4f shell has several states in r²SCAN, and a calculation can end in one that is up to 0.1 eV per atom above the lowest.", "The moment on Ce is the spin alone, without the orbital moment, which opposes the spin and is usually larger."], "caution": "Some of these results are doubtful; see the notes after them.", "structure": {"cell": {"a": 8.465, "c": 21.76}, "sites": [["K", "3a", 0, 0, 0], ["K", "9e", 0.5, 0, 0], ["La", "3b", 0, 0, 0.5], ["Ce", "9d", 0.5, 0, 0.5], ["S", "6c", 0, 0, 0.2366], ["S", "18h", 0.1654, 0.8346, 0.0964]], "relaxed_in": "r²SCAN+rVV10", "starting_structure": "a calculated one from the Alexandria database"}, "values": {"magnetic_order": "ferromagnetic", "kind_of_order_is_decided_in_this_method": false, "net_moment_μB_per_formula_unit": 3.0, "magnetisation_T": 0.078, "site_moments_μB": {"Ce": 0.99}, "list_of_orders": [{"order": "parallel spins", "energy_meV_per_magnetic_atom": 0}, {"order": "spins opposed in 2/3 of the Ce–Ce pairs at 4.23 Å, 1/3 at 7.33 Å and 1/3 at 7.65 Å", "energy_meV_per_magnetic_atom": 0.1}, {"order": "spins opposed in none of the Ce–Ce pairs at 4.23 Å, none at 7.33 Å and all at 7.65 Å", "energy_meV_per_magnetic_atom": 0.1}, {"order": "spins opposed in 2/3 of the Ce–Ce pairs at 4.23 Å, 2/3 at 7.33 Å and 1/3 at 7.65 Å", "energy_meV_per_magnetic_atom": 0.2}]}, "ground_state": {"method": "r²SCAN+rVV10", "program": "dft", "energy_above_hull_meV_per_atom": 0}, "notes_on_the_results": {"notes": ["By their coarse meshes of k-points, the list's energies can be several meV off.", "The lowest orders that were compared lie within 1 meV per magnetic atom of each other, so in this method the crystal would order only below about 10 K, if at all, unless other pairs of spins couple more strongly.", "The magnetic order is undecided, since the lowest states are too close to rank with confidence. One of them has a net moment of 1.0 μB per formula unit, and the values are for another.", "This is the lowest state found from six collinear starts. The list's distances and energies, per Ce, are from rougher runs with fewer k-points, on the structure relaxed from parallel spins. With the full k-points, and relaxed only where that promised a gain, the best other state (spins opposed in 2/3 of the pairs at 4.23 Å, 2/3 at 7.33 Å and 2/3 at 7.65 Å) lies 0.2 meV per Ce higher. In the rougher runs, an opposed order at +0.1 meV per Ce has a gap in r²SCAN+rVV10 that is 0.07 eV wider than parallel spins'. The list leaves out further states, from +0.2 up.", "Beside the open 4f shell of trivalent Ce, the gap in r²SCAN+rVV10 usually opens at the 4f levels, and one of this size was typically a third of HSE06's in our tests."]}}